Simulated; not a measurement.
{"formula": "Hf4IrPt3", "space_group": "Pmm2", "property": "Mössbauer parameters", "of": {"nucleus": "193Ir"}, "method": {"name": "r²SCAN", "program": "dft", "known_error": "These runs use's own PAW data, which differ from the ground state's."}, "notes": ["Spin–orbit coupling is left out, which can move the gradients at and beside Hf, Ir and Pt. In our tests it moved some heavy elements' by next to nothing, and Bi's in Bi₂Se₃ by over half."], "values": {"sites": {"Ir": {"isomer_shift_mm_per_s": 1.84, "quadrupole_splitting_mm_per_s": 4.16, "Vzz_1e21_V_per_m2": 26.7, "asymmetry": 0.24, "Vzz_axis": "along a"}}}, "structure": {"cell": {"a": 3.353, "b": 4.294, "c": 10.271}, "sites": [["Hf", "1a", 0, 0, 0], ["Hf", "1b", 0, 0.5, 0.2901], ["Hf", "1c", 0.5, 0, 0.5091], ["Hf", "1d", 0.5, 0.5, 0.7892], ["Ir", "1a", 0, 0, 0.7408], ["Pt", "1b", 0, 0.5, 0.5542], ["Pt", "1c", 0.5, 0, 0.241], ["Pt", "1d", 0.5, 0.5, 0.0573]], "relaxed_in": "r²SCAN", "starting_structure": "a guess, made by putting other elements into another crystal's structure, and relaxing or resizing it with learned potentials"}, "ground_state": {"method": "r²SCAN", "program": "dft", "energy_above_hull_meV_per_atom": 9, "magnetic_order": "none"}, "notes_on_the_results": {"notes": ["The parameters are for atoms at rest. Velocities are for the γ ray of 73 keV. The splitting has the sign of eQVzz, for the ground level's tabulated quadrupole moment Q of +751 mb (Stone, IAEA, INDC(NDS)-0833, 2021).", "By Löwdin's projections in the DFT code, Ir's d orbitals hold 8.03 electrons, and dxy + dx²−y² − (dxz + dyz)/2 − dz² is −0.03, with z along the axis of Vzz. These counts move charge from anions to cations, so they compare only between sites with like neighbours, and to about 0.03 electron. A positive imbalance makes Vzz more positive, but uneven p orbitals, which aren't counted, often outweigh it.", "The isomer shift is against Ir metal, from the density at the nucleus by a straight line that is fitted to the measured shifts of 7 sites. So few sites make the known error itself unsure, and five of them are complex ions, which we calculated in salts of our own choice."]}, "run_times": {"this_property": ["r²SCAN single point with electric field gradients (8 atoms, 2,496 k-points): 1.8 min on 16 vCPUs (Intel Xeon).", "r²SCAN single point with electric field gradients on a coarser k-mesh as a check (8 atoms, 1,232 k-points): 3.4 min on 4 vCPUs (Intel Xeon).", "r²SCAN single point (8 atoms, 594 k-points): 95 s on 4 vCPUs (AMD EPYC).", "Together these used 49 vCPU-minutes."]}}